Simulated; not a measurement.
{"formula": "CuNb3O8", "space_group": "P2_1/c", "property": "relaxed structure and ground state", "method": {"name": "SCAN", "program": "VASP 6.6.1", "in_general": "The crystal is relaxed with density functional theory in VASP, a plane-wave PAW code, using SCAN, a meta-GGA functional, with spin. DFT starts from a learned potential's guess (PET-MAD or PET-OMat) where that lies near the starting structure, and from the starting structure too where the guess goes far. A few collinear magnetic orders are tried wherever a moment survives, and the relaxation keeps the starting symmetry unless such an order lowers it. All this is at 0 K, for perfectly ordered crystals, without zero-point energy, spin–orbit coupling, a Hubbard U or long-range dispersion forces. VASP gives the energies, forces and stresses, and our own optimiser moves the atoms and the cell, with the stress corrected for the finite cutoff."}, "structure": {"cell": {"a": 7.51, "b": 5.04, "c": 15.282, "beta": 107.35}, "sites": [["Cu", "4e", 0.2413, 0.2441, 0.0802], ["Nb", "4e", 0.0171, 0.7463, 0.1646], ["Nb", "4e", 0.2476, 0.7509, 0.4245], ["Nb", "4e", 0.4901, 0.2385, 0.3322], ["O", "4e", 0.0038, 0.0708, 0.0987], ["O", "4e", 0.0852, 0.5796, 0.7845], ["O", "4e", 0.1476, 0.0751, 0.453], ["O", "4e", 0.2353, 0.6029, 0.1551], ["O", "4e", 0.2778, 0.0769, 0.8452], ["O", "4e", 0.3507, 0.6025, 0.5388], ["O", "4e", 0.4154, 0.0736, 0.2179], ["O", "4e", 0.4587, 0.573, 0.8996]], "relaxed_in": "SCAN", "starting_structure": "a calculated one from the Materials Project", "before_relaxation": {"space_group": "P2_1/c", "cell": {"a": 7.662, "b": 5.101, "c": 15.563, "beta": 107.17}, "sites": [["Cu", "4e", 0.2339, 0.2418, 0.0778], ["Nb", "4e", 0.0171, 0.7404, 0.1649], ["Nb", "4e", 0.2486, 0.7458, 0.4241], ["Nb", "4e", 0.492, 0.2355, 0.3327], ["O", "4e", 0.0027, 0.067, 0.0993], ["O", "4e", 0.0844, 0.585, 0.784], ["O", "4e", 0.1484, 0.0722, 0.4522], ["O", "4e", 0.2338, 0.5978, 0.1534], ["O", "4e", 0.2803, 0.0804, 0.8453], ["O", "4e", 0.348, 0.5996, 0.5389], ["O", "4e", 0.4165, 0.0695, 0.2192], ["O", "4e", 0.4578, 0.5749, 0.9]]}}, "values": {"volume_Å3_per_atom": 11.5, "density_g_per_cm3": 5.66, "formation_energy_eV_per_atom": -2.593, "band_gap_eV": 0.86, "least_direct_gap_eV": 0.95, "magnetic_order": "none"}, "notes_on_the_results": {"notes": ["Relaxed CuNb₃O₈: space group P2_1/c, 48 atoms in the primitive cell, 11.50 Å³ per atom, 5.66 g/cm³", "Neighbours: Cu has 6 O at 2.07 to 2.37 Å [CuO₆ octahedron, uneven bonds, angles 76 to 104°]. Nb1 has 6 O (5 at 1.84 to 2.06 and 1 at 2.35 Å) [NbO₆ octahedron, uneven bonds, angles 75 to 105°]. Nb2 and Nb3 have 6 O at 1.85 to 2.29 Å [NbO₆ octahedron, uneven bonds, angles 76 to 107°]. O1, O3 and O7 have 2 Nb at 1.86 to 2.07 Å and 1 Cu at 2.07 to 2.29 Å. O2 and O5 have 3 Nb at 1.91 to 2.35 Å. O4 and O6 have 2 Nb (1 at 1.84 to 1.85 and 1 at 2.13 Å) and 1 Cu at 2.11 to 2.15 Å. O8 has 2 Nb at 1.93 and 1.95 Å (135° apart) and 1 Cu at 2.37 Å. The shortest Nb–Nb distance is 3.23 Å and Cu–Nb 3.23 Å.", "Formation energy: −2.593 eV per atom, from fcc Cu (space group Fm-3m), bcc Nb (space group Im-3m) and O₂ molecules.", "Magnetism: no moments. No lower state came from starting with parallel or opposed spins.", "Band gap (SCAN): 0.86 eV, indirect, from the zone-boundary point k = (0.5, 0.5, −0.5) to a point near k = (0, 0.26, 0). The least direct gap is 0.95 eV, at a point near k = (0, 0.36, 0). Here k is in the reciprocal axes of the conventional cell."]}, "run_times": {"this_calculation": ["The learned potential PET-MAD, first guess at the structure, which DFT may not use (48 atoms): 20 s on 4 vCPUs (Intel Xeon).", "VASP, SCAN single point, 5 runs (48 atoms): from 35 min (18 k-points, light settings) to 53 min (8 k-points, spin-polarised, light settings) on 16 vCPUs, summing to 3.5 h.", "The learned potential PET-OMat, finite-difference Hessian to precondition DFT's relaxation (48 atoms): 25 s on 4 vCPUs (AMD EPYC).", "VASP, SCAN relaxation (48 atoms, 18 k-points, 6 steps): 44 min on 16 vCPUs (Intel Xeon).", "VASP, SCAN single point with band energies (48 atoms, 40 k-points, bands at 162 k-points): 2.9 h on 32 vCPUs (Intel Xeon).", "Together these used 161 vCPU-hours."]}}